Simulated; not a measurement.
{"formula": "RbK3Cd2Pb2", "space_group": "Pm", "property": "orbital make-up of the electronic states", "method": {"name": "r²SCAN, with Löwdin's projections of the states", "program": "our DFT code", "known_error": "In our tests on 61 crystals, our DFT code and VASP agreed within 0.05 eV on a centre and 1 point on a share nine times in ten, but another choice of orbitals often changes a share by 10 to 60% of itself, and typically moves a centre by 0.1 eV, or by 0.3 for an early metal's d and 0.7 for a metal's p."}, "notes": ["Our DFT code projects the states on free atoms' orbitals, made orthogonal by Löwdin's method, and our own script averages over energy, so counts and shares are approximate.", "A shell's centre is the mean energy of the middle 80% of its filled states, over all its element's atoms, and its marks are the means around their 10% and 90% points. Its count includes its share of the bonds, so a formally empty shell has one too.", "In our tests against measurement (in arXiv:1505.05245 and arXiv:2007.11150), r²SCAN put the d states of Zn and Cd 1.6 to 3.2 eV too high.", "Energies are from the valence-band top, and states are counted down to −17 eV. A shell may have gaps between its marks, so its centre is a mean and needn't be a level. Weight in a distant band can pull a mark far out, and the centre too.", "The shares of the highest filled and the lowest empty state are means over any states that are degenerate with them. Those within 0.3 eV can differ, since a flatter band nearby can outweigh that state.", "These states are calculated without spin–orbit coupling, which would split Pb 6p and Rb 4p, and could mix or swap the make-up of the band edges.", "The remaining notes are on the crystal's structure and ground state.", "The ground state's two gaps alone don't show whether spin–orbit coupling has inverted the bands.", "Without spin–orbit coupling, the gap in r²SCAN of a compound of Pb, Bi or Po can be far wider than the real one, as it is in PbTe and Bi₂Te₃."], "caution": "Some of these results are doubtful; see the notes after them.", "values": {"filled_shells": {"Rb 4p": {"electrons_per_atom": 6.0, "centre_eV": -12.6, "lower_mark_eV": -12.6, "upper_mark_eV": -12.6}, "K 3p": {"electrons_per_atom": 6.0, "centre_eV": -15.47, "lower_mark_eV": -15.6, "upper_mark_eV": -15.4}, "Cd 4d": {"electrons_per_atom": 10.0, "centre_eV": -8.98, "lower_mark_eV": -9.4, "upper_mark_eV": -8.6}, "Pb 6s": {"electrons_per_atom": 1.8, "centre_eV": -8.07, "lower_mark_eV": -9.6, "upper_mark_eV": -5.5}, "Pb 6p": {"electrons_per_atom": 3.9, "centre_eV": -1.06, "lower_mark_eV": -3.3, "upper_mark_eV": -0.3}}, "shares_within_0.3_eV_of_the_valence_band_top_percent": {"Pb 6p": 83, "Cd 4d": 1, "the rest": 16}, "shares_within_0.3_eV_of_the_conduction_band_bottom_percent": {"Pb 6p": 17, "Pb 6s": 1, "the rest": 82}, "shares_of_the_highest_filled_state_percent": {"Pb 6p": 89, "Cd 4d": 1, "the rest": 10}, "shares_of_the_lowest_empty_state_percent": {"Pb 6p": 21, "Pb 6s": 1, "the rest": 79}}, "structure": {"cell": {"a": 6.995, "b": 6.573, "c": 7.16, "beta": 104.21}, "sites": [["Rb", "1a", 0, 0, 0], ["K", "1a", 0.3481, 0, 0.6565], ["K", "1b", 0.0643, 0.5, 0.3601], ["K", "1b", 0.7126, 0.5, 0.6995], ["Cd", "2c", 0.5348, 0.2501, 0.1783], ["Pb", "1a", 0.7941, 0, 0.4548], ["Pb", "1b", 0.2682, 0.5, 0.9085]], "relaxed_in": "r²SCAN", "starting_structure": "a calculated one from the Open Quantum Materials Database"}, "ground_state": {"method": "r²SCAN", "program": "our DFT code", "energy_above_hull_meV_per_atom": 3, "magnetic_order": "none"}, "notes_on_the_results": {"notes": ["The highest energy at which Rb 4p holds most of the states is −12.54 eV, and the next band begins 2.70 eV above that. The highest energy at which K 3p holds most of the states is −15.34 eV, and the next band begins 2.70 eV above that.", "The rest of the states lies in shells that aren't named, such as most elements' outer s, or in no orbital, as between the atoms. At the conduction-band bottom it is so large that the named shells are a poor description. Most metals' empty p shells aren't projected on, so their neighbours' counts and shares take in part of that weight."]}, "run_times": {"this_property": ["Our DFT code, r²SCAN single point with density of states (8 atoms, 5×5×5 k-mesh, 576-point k-mesh for the density of states): 39 s on 16 vCPUs (AMD EPYC)."]}}